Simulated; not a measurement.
{"formula": "Ba3SrTi4O12", "space_group": "I4mm", "property": "a calculation that gave no result", "of": {"calculation": "a search for hops in a learned potential", "settings": {"ion": "O", "by": "interstitial"}}, "method": {"name": "a search for hops in a learned potential, for the crystal as relaxed in r²SCAN", "program": "UPET 0.3.1, and the DFT code"}, "notes": ["The remaining notes are on the crystal's structure and ground state.", "The gap in r²SCAN is typically 20 to 30% too narrow, by our tests."], "structure": {"cell": {"a": 7.912, "c": 8.123}, "sites": [["Ba", "2a", 0, 0, 0], ["Ba", "4b", 0, 0.5, 0.0006], ["Sr", "2a", 0, 0, 0.5089], ["Ti", "8c", 0.2492, 0.2492, 0.2591], ["O", "8c", 0.2466, 0.2466, 0.4848], ["O", "8d", 0.2476, 0, 0.7399], ["O", "8d", 0.2492, 0, 0.2408]], "relaxed_in": "r²SCAN", "starting_structure": "an ordered model of a disordered alloy, made by putting other elements into a structure from the Materials Project or the Crystallography Open Database and relaxing it with the learned potential PET-OMat"}, "ground_state": {"method": "r²SCAN", "program": "dft", "energy_above_hull_meV_per_atom": 6, "magnetic_order": "none"}, "notes_on_the_results": {"notes": ["No barrier is given for interstitial O, since the search in the learned potential failed to reach the saddle of a hop that may decide the barrier, and a second search, in PET-OMat, gave no sound path either. So DFT had no sound path to calculate. The search ran in the learned potential PET-MAD, in a supercell of 80 atoms that repeats every 11.2 Å, with the crystal's lattice held. The interstitial and its saddles were then relaxed again in a cell of 320 atoms (15.8 Å), whose energies are given. The potential has no notion of charge. In PET-MAD the perfect supercell is slightly unstable: relaxed from small random shifts, its atoms end up to 0.07 Å from their sites, and its energy falls by 0.8 meV per atom, or 0.06 eV in all. The hops are those of the distorted supercell, with one of each kind standing for the rest. The interstitial can rest in several forms. Form A is at (0.16, 0.22, 0.43), with 1 Ti at 1.94 Å and 1 O at 1.44 Å. Form B, which is 0.05 eV higher, is at (0.17, 0.23, 0.55), with 1 Ti at 1.97 Å and 1 O at 1.43 Å. Form C, which is 0.12 eV higher, is at (0.27, 0.44, 0.14), with 1 Ti at 1.93 Å and 1 O at 1.44 Å. Form D, which is 0.13 eV higher, is at (0.35, 0.44, 0.22), with 1 Ti at 1.92 Å and 1 O at 1.45 Å. Energies are counted from the interstitial's lowest form. The interstitial's lowest hops are one from form A to form B, in which 2 atoms move together, by 2.75 and 2.00 Å, with its saddle at 0.47 eV; one from form B to form C, in which 2 atoms move together, by 3.39 and 0.97 Å, at 0.52 eV; one from form B to form C, in which 2 atoms move together, by 3.19 and 0.84 Å, at 0.67 eV; one from form C to form D, in which 2 atoms move together, by 0.97 and 0.95 Å, at 0.67 eV; one from form B to form D, in which 2 atoms move together, by 2.04 and 1.88 Å, at 0.79 eV in the smaller cell. A saddle that is given only for the smaller cell couldn't be followed into the larger. Of 40 candidate hops, 6 were followed to a saddle. As the potential relaxes them, without DFT, the hops that it followed to a saddle cross the crystal in all three directions at 0.79 eV, which is at best an upper limit. That figure doesn't count as a value. As the potential relaxes it, a form of the interstitial has equivalent places 0.7 Å apart, which the search counts as one. No saddle was sought for the step between them, so if the path needs that step, the barrier may be higher. Halfway along, and roughly relaxed by the potential in the smaller cell, 3 hops whose saddles weren't reached lie at 0.18 eV, 0.27 eV and 0.28 eV. The search broke down there, so that is no result. Their bands had their highest images at 9.72 eV, 43.00 eV and 1.38 eV when given up, which is no result either. The search was then repeated with PET-OMat as the potential. As the potential relaxes them, without DFT, the hops that it followed to a saddle cross the crystal in all three directions at 0.64 eV, which is at best an upper limit. That figure doesn't count as a value. As the potential relaxes it, a form of the interstitial has equivalent places 0.7 Å apart, which the search counts as one. No saddle was sought for the step between them, so if the path needs that step, the barrier may be higher. Halfway along, and roughly relaxed by the potential in the smaller cell, 5 hops whose saddles weren't reached lie at 0.21 eV, 0.26 eV, 0.31 eV, 0.31 eV and 0.33 eV. The search broke down there, so that is no result. Their bands had their highest images at 15.18 eV, 32.98 eV, 20.60 eV, 58.10 eV and 20.09 eV when given up, which is no result either. Every barrier, place, length and energy here, but the perfect crystal's, comes from structures that the learned potential relaxed and DFT didn't. Fixed settings of the search for hops, unless a run says otherwise: BFGS relaxes the defect's forms to 0.015 eV/Å or for 150 steps, whichever comes first. A band starts with 5 to 9 images between its ends, and has springs of 1 eV/Å² and the improved tangent. FIRE moves it to 0.3 eV/Å or for 25 steps, and then, with its top image climbing and looser limits for the others, to 0.04 eV/Å or for 80 steps. A band that passes a resting place is split there. A top image that hasn't settled is then moved on its own, by BFGS. A hop is given up if its ends relax to other places, if over 0.12 eV/Å is left on its top image, or if an atom jumps over 2.2 Å between images. In a larger cell BFGS relaxes each form and saddle to 0.01 eV/Å or for 110 steps, with a saddle kept from moving along its band. Any band still running 120 minutes into the search is stopped, and so is any relaxation at 180 minutes. Within one search, any second potential only recalculates the energies, with no atom moved, and its figures aren't given here.", "In hindsight, the atoms don't move in step in the hops whose moves are 2.75 and 2.00 Å; and 3.39 and 0.97 Å; and 3.19 and 0.84 Å; and 2.04 and 1.88 Å, though they're said to move together. At the top of each path, at least one of them has under a third of the fastest one's pace, for the length of its move."]}, "run_times": {"this_calculation": ["The learned potential PET-MAD, relaxations and nudged elastic bands for an interstitial's hops (81 atoms, at least 6 paths, minima and saddles relaxed again with 321 atoms): 1.7 h on 16 vCPUs (Intel Xeon).", "The learned potential PET-OMat, relaxations and nudged elastic bands for an interstitial's hops (81 atoms, at least 15 paths, minima and saddles relaxed again with 321 atoms): 95 min on 16 vCPUs (AMD EPYC).", "Together these used 53 vCPU-hours."]}}